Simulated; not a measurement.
{"formula": "CaMnGa3", "space_group": "I-4m2", "property": "Bader charges", "method": {"name": "r²SCAN, with Bader's analysis of the density", "program": "our DFT code", "known_error": "In our tests on over 100 crystals, our DFT code's and VASP's mean charges of an element differed by 0.01 e in the median, and by about 0.3 e at most, in perchlorates, where our DFT code's match a calculation with all the electrons."}, "notes": ["Sites are numbered by element in the order of the structure's list, and are given only where an element's atoms differ by 0.05 e or more.", "A Bader charge is not an oxidation state: in a salt it's usually smaller, and in an alloy it also counts how the atoms share the space.", "Our own script averages the atoms' charges, and gives any maximum of the density on a bond between two like atoms of a non-metal or metalloid to those atoms.", "Electrons between the atoms, as in an electride, count as an atom's unless the density has a maximum there.", "The remaining notes are on the crystal's structure and ground state.", "r²SCAN can give a metal moments that are too large, or that the real one lacks, and can choose the wrong order."], "structure": {"cell": {"a": 4.174, "c": 11.072}, "sites": [["Ca", "2a", 0, 0, 0], ["Mn", "2c", 0, 0.5, 0.25], ["Ga", "2d", 0, 0.5, 0.75], ["Ga", "4e", 0, 0, 0.3875]], "relaxed_in": "r²SCAN", "starting_structure": "a calculated one from the Alexandria database"}, "values": {"mean_charges_e": {"Ca": 1.39, "Mn": 0.38, "Ga": -0.59}, "charges_of_unlike_sites_e": {"Ga1": -0.26, "Ga2": -0.75}, "mean_basin_volumes_Å3": {"Ca": 14.4, "Mn": 16.2, "Ga": 22.0}}, "ground_state": {"method": "r²SCAN", "program": "our DFT code", "energy_above_hull_meV_per_atom": 28, "magnetic_order": "antiferromagnetic"}, "run_times": {"this_property": ["Our DFT code, r²SCAN single point with Bader charges (10 atoms, 432 k-points, spin-polarised): 2.9 min on 4 vCPUs (Intel Xeon)."]}}